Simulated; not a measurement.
{"material": "bilayer CrBr₃", "family": "bilayers of layered halides, oxides and other crystals", "design": {"layer": "CrBr3"}, "joint": "bilayer CrBr₃", "method": "Two layers in vacuum, at 0 K, with their atoms and lattice relaxed in r²SCAN+rVV10 (PAW, 500 eV, and 700 eV for the lattice). They are also pressed up to 1.2 Å closer and relaxed again, and the lower minimum is kept. Stiffnesses are those between the layers' centres of mass, with each plane of atoms free to move as a whole, and that for shear is the mean of two directions. The parted layers keep the joint's lattice. Where a crystal has two unlike gaps that alternate, only one is calculated. Band gaps are found on a k-mesh, where any spin–orbit shift is r²SCAN's, and any shift to HSE06 is interpolated from a mesh that may be coarser. Energies and forces have no spin–orbit coupling or dipole correction. No other stacking, magnetic order or charge-density wave is sought.", "check_against_measurements": {"summary": "The gap was compared with those of 43 bulk crystals (Crystallography Open Database), 36 of them with halogens outermost. On the 40 that gave a value it was 0.02 Å too wide on average, and 0.11 Å off in a change between two of them, against 1.0 Å for predicting none. Only three had gaps under 2 Å, which came out about 0.16 Å too narrow, and without them the error is 0.09 Å against 0.46. All but one had at most 8 atoms in a layer's cell, as only half of the list does. The comparison leaves out hydroxides, which are unchecked, and five layers with pnictogens outermost that had been compared earlier, one of which was 1.1 Å wider than its bulk crystal. The stiffnesses were compared with 13 crystals' each, nearly all from a bulk crystal's elastic constants or vibrations, which needn't be a bilayer's. A change in the shear stiffness was off by a factor of 2.3, against 2.7 for predicting none, and one in the normal stiffness by a factor of 2.6, which is no better than predicting none. Without that same pnictogen the factors are 1.5 and 1.9. The work of separation is unchecked.", "properties": {"gap between the layers": {"bar": "met", "least_change_taken_as_resolved": "0.35 Å"}}, "failed": {"normal stiffness": "an error in a change of 0.96 in the logarithm, against a bar of 0.25 and 0.88 for predicting no change"}}, "start": "The layers began as they lie in a measured crystal, of space group 148 (the Crystallography Open Database's entry 1010151; Kongelige Norske Videnskapers Selskab, Forhandlinger 5, 42, 1932). Their gap began at 3.23 Å. Once relaxed, they were pressed 1.2 Å closer and relaxed again, which led to the same energy, within 0.002 J/m².", "spins": "The spins began parallel. In one layer as it began, they lower the cell's energy by 5.32 eV. The cell's moment is 12.00 μB.", "k_mesh": [10, 10], "values": {"normal_stiffness_GPa_per_nm": 44.8, "breathing_mode_per_cm": 30.0, "breathing_mode_share_of_rigid_motion": 1.0, "shear_stiffness_GPa_per_nm": 10.3, "shear_modes_per_cm": [14.4, 14.4], "gap_between_outermost_nuclei_angstrom": 3.263, "nearest_atoms": "Br–Br", "nearest_distance_angstrom": 3.86, "work_of_separation_J_per_m2": 0.206, "rigid_pull_angstrom_and_J_per_m2": [[-0.3615, 0.045], [-0.1815, 0.0093], [-0.0015, 0.0], [0.1785, 0.0061], [0.3585, 0.0204], [0.5385, 0.0383], [0.7185, 0.0569], [0.8985, 0.0748], [1.0785, 0.0912]], "one_layer_as_it_lies_in_the_joint": {"method": "HSE06 without spin–orbit coupling", "band_gap_eV": 3.19}, "bilayer": {"method": "HSE06 without spin–orbit coupling", "band_gap_eV": 3.1}}, "structure_before_relaxing": {"lattice_angstrom": [[6.26, 0.0, 0.0], [-3.13, 5.4213, 0.0], [0.0, 0.0, 25.92]], "symbols": ["Cr", "Br", "Br", "Br", "Br", "Br", "Br", "Cr", "Cr", "Br", "Br", "Br", "Br", "Br", "Br", "Cr"], "positions_angstrom": [[0.0, 0.0, 9.927], [4.173, 3.614, 11.346], [2.086, 0.0, 8.508], [1.044, 1.807, 11.346], [-1.043, 1.807, 8.508], [2.087, 3.614, 8.508], [4.173, 0.0, 11.346], [3.13, 1.807, 9.926], [3.13, 1.807, 15.994], [1.043, 5.421, 17.412], [5.216, 1.807, 14.574], [-2.086, 3.614, 17.412], [2.087, 3.614, 14.574], [2.087, 0.0, 14.574], [1.043, 1.807, 17.412], [0.0, 3.614, 15.993]], "layer": [0, 0, 0, 0, 0, 0, 0, 0, 1, 1, 1, 1, 1, 1, 1, 1]}, "structure": {"lattice_angstrom": [[6.3282, 0.0, 0.0], [-3.1641, 5.4804, 0.0], [0.0, 0.0, 25.92]], "symbols": ["Cr", "Br", "Br", "Br", "Br", "Br", "Br", "Cr", "Cr", "Br", "Br", "Br", "Br", "Br", "Br", "Cr"], "positions_angstrom": [[0.0, 0.0, 9.894], [4.103, 3.657, 11.329], [2.049, 0.108, 8.46], [1.11, 1.725, 11.329], [-1.118, 1.72, 8.46], [2.233, 3.652, 8.46], [4.279, 0.099, 11.329], [3.164, 1.827, 9.898], [3.164, 1.827, 16.024], [0.931, 5.482, 17.462], [5.218, 1.929, 14.592], [-2.049, 3.545, 17.462], [2.049, 3.554, 14.592], [2.226, -0.003, 14.592], [1.118, 1.933, 17.462], [0.0, 3.654, 16.027]], "layer": [0, 0, 0, 0, 0, 0, 0, 0, 1, 1, 1, 1, 1, 1, 1, 1]}, "run_times": ["r²SCAN+rVV10 single points, 2 runs (8 atoms): 8 to 21 s each on 16 vCPUs (AMD EPYC).", "r²SCAN+rVV10 relaxation of the lattice in the DFT code, 2 runs (16 atoms): 185 to 471 s each on 16 vCPUs (AMD EPYC, Intel Xeon).", "r²SCAN+rVV10 relaxation, 3 runs (8 to 16 atoms): 17 to 44 s each on 16 vCPUs (AMD EPYC).", "r²SCAN+rVV10 single points, 42 runs (16 atoms): 13 to 216 s each on 16 vCPUs (AMD EPYC, Intel Xeon).", "r²SCAN+rVV10 band edges, 4 runs (8 to 16 atoms): 11 to 39 s each on 16 vCPUs (AMD EPYC, Intel Xeon).", "HSE06 band edges, 2 runs (8 to 16 atoms): 42 to 221 s each on 16 vCPUs (AMD EPYC)."]}